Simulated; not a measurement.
{"formula": "La3PtNTe", "space_group": "P2_1/m", "property": "electric field gradients and quadrupole couplings", "method": {"name": "r²SCAN+rVV10", "program": "dft", "known_error": "In our tests on 74 crystals, 83 quadrupole couplings of various elements lay typically 10% from the measured ones, and within 25% four times in five, though small ones can be far off."}, "notes": ["The gradients are for atoms at rest. Vzz is the tensor's principal value of largest size. A coupling is the size of eQVzz/h, for the isotope's tabulated quadrupole moment Q (Stone, IAEA, INDC(NDS)-0833, 2021). A site's number counts its element's sites in the structure's order.", "Spin–orbit coupling is left out, which can move the gradients at and beside Pt and Te. In our tests it moved some heavy elements' by next to nothing, and Bi's in Bi₂Se₃ by over half.", "At La1, La2, La3 and Te, a coarser mesh of k-points may change the gradient by up to a quarter, or by 0.04 × 10²¹ V/m² where it is small."], "caution": "Some of these results are doubtful; see the notes after them.", "values": {"sites": {"La1": {"Vzz_1e21_V_per_m2": 11.9, "asymmetry": 0.63, "isotope": "139La", "quadrupole_coupling_size_MHz": 59.5, "highest_NQR_line_MHz": 12.2}, "La2": {"Vzz_1e21_V_per_m2": 13.2, "asymmetry": 0.86, "isotope": "139La", "quadrupole_coupling_size_MHz": 65.9, "highest_NQR_line_MHz": 13.0}, "La3": {"Vzz_1e21_V_per_m2": -13.2, "asymmetry": 0.35, "isotope": "139La", "quadrupole_coupling_size_MHz": 65.6, "highest_NQR_line_MHz": 13.9}, "Pt": {"Vzz_1e21_V_per_m2": null}, "N": {"Vzz_1e21_V_per_m2": -1.23, "asymmetry": 0.34, "Vzz_axis": "at 12° to its shortest bond (to La)", "isotope": "14N", "quadrupole_coupling_size_MHz": 0.61, "highest_NQR_line_MHz": 0.51}, "Te": {"Vzz_1e21_V_per_m2": 6.95, "asymmetry": 0.07}}}, "structure": {"cell": {"a": 9.26, "b": 4.21, "c": 9.654, "beta": 103.69}, "sites": [["La", "2e", 0.0695, 0.25, 0.3472], ["La", "2e", 0.3359, 0.25, 0.9812], ["La", "2e", 0.6237, 0.25, 0.3404], ["Pt", "2e", 0.1474, 0.25, 0.6527], ["N", "2e", 0.585, 0.25, 0.1035], ["Te", "2e", 0.6741, 0.25, 0.7238]], "relaxed_in": "r²SCAN+rVV10", "starting_structure": "a calculated one from the Alexandria database"}, "ground_state": {"method": "r²SCAN+rVV10", "program": "dft", "energy_above_hull_meV_per_atom": 101, "magnetic_order": "none"}, "notes_on_the_results": {"notes": ["In 10²¹ V/m², Vzz comes out as −13.9 (asymmetry 0.25) at Pt. That isn't given as a value, since it's what is left of large parts that cancel, on which our codes have disagreed.", "By Löwdin's projections, N's p orbital along the axis of Vzz holds 1.35 electrons, and the two across it 1.35 each on average. These counts move charge from anions to cations, so they compare only between sites with like neighbours, and to about 0.03 electron. In our tests an imbalance of under 0.2 electron followed the gradient poorly.", "Where the asymmetry is near 1, Vzz's sign and axis say little."]}, "run_times": {"this_property": ["r²SCAN+rVV10 single point with electric field gradients, 2 runs (12 atoms): 16 s (240 k-points) and 40 s (528 k-points) on 16 vCPUs (AMD EPYC).", "r²SCAN+rVV10 single point (12 atoms, 240 k-points): 25 s on 16 vCPUs (AMD EPYC).", "Together these used 22 vCPU-minutes."]}}